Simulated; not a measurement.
{"formula": "BaWO4", "space_group": "I4_1/a", "property": "point defect", "of": {"defect": "interstitial H"}, "method": {"name": "DD-RSH-CAM supercell at one k-point, with the atoms held where r²SCAN left them after a search in PBEsol, and corrected for its size", "program": "VASP 6.6.1, with our DFT code for the band gap and the permittivities, and pydefect 0.10.1 for the correction", "known_error": "Hydrogen's levels were 0.13 eV from measured ones on average in eight semiconductors, though in wide gaps it came out deep where a shallow state is also seen."}, "notes": ["Charges from +1 to −1 were calculated, in a supercell of 60 atoms whose images lie 10.9 Å apart. There, at one mean-value k-point, away from Γ, VASP relaxed twelve defect structures with PBEsol, and then, with r²SCAN, the best at each charge that the defect held. A relaxation stops, often at its first step in the second functional, once it is predicted to gain under 4 meV more in the first or 8 meV in the second, and that gain is counted. One that runs out of steps may have up to 50 meV left. The size correction (after Kumagai and Oba) uses a static permittivity of 7.6 to 9.2 by axis.", "Only its likeliest places were calculated, so a lower one may have been missed. Only the nearest neighbours are listed, so longer bonds may be left out.", "The remaining notes are on the crystal's structure and ground state.", "In a wide-gap oxide of Ti, V, Nb, Ta, Mo or W, the gap in r²SCAN is typically 0 to 15% below the measured edge of absorption, by our tests."], "caution": "Some of these results are doubtful; see the notes after them.", "values": {"host_band_gap_eV": 8.26, "stable_charges": [1, -1], "further_charges_may_be_stable": true, "transition_levels": [{"charges": "+1/-1", "above_valence_band_eV": 5.61, "below_conduction_band_eV": 2.65}]}, "structure": {"origin_choice": 2, "cell": {"a": 5.644, "c": 12.683}, "sites": [["Ba", "4a", 0, 0.25, 0.125], ["W", "4b", 0, 0.25, 0.625], ["O", "16f", 0.125, 0.0197, 0.7036]], "relaxed_in": "r²SCAN", "starting_structure": "a calculated one from the Materials Project"}, "ground_state": {"method": "r²SCAN", "program": "our DFT code", "energy_above_hull_meV_per_atom": 0, "magnetic_order": "none"}, "notes_on_the_results": {"notes": ["VASP then ran DD-RSH-CAM on three of the defect's structures and on the perfect cell, with the atoms held. Those are the states that were stable in r²SCAN or might become so, and the hybrid hasn't tested any other charge. The valence-band top is the perfect cell's highest level, moved by r²SCAN's step from its k-point to the true top, and the gap of 8.3 eV is DD-RSH-CAM's by our DFT code. These values leave out spin–orbit coupling, which narrows the ground state's gap by 0.05 eV. DD-RSH-CAM's share of exact exchange falls from 100% at short range to 31% at long range, which is the inverse of the crystal's electronic permittivity, and is half way between at 0.4 Å. Where a band edge is made of d levels whose shell isn't full, DD-RSH-CAM's gap can be far too wide: by 1 to 3 eV in the monoxides from MnO to NiO (Liu et al., 2020, J. Phys.: Condens. Matter 32, 015502). In our tests it is 0.7 eV too wide in TiO₂, whose shell is empty, and in LiCoO₂, whose cobalt has no moment, it is 6.5 eV where HSE06 gives 4.2.", "As the Fermi level rises through the gap, the defect's charge goes from +1 to −1. (+1/−1) lies 5.61 eV above the valence-band top and 2.65 eV below the conduction-band bottom. It takes more than one electron at once, but there the charge 0 lies 0.04 eV higher, so near that a negative U isn't shown.", "Counting from the valence-band top, the study from r²SCAN's energies, in HSE06's gap of 6.3 eV, has (+1/−1) at 4.11 eV. That puts (+1/−1) 2.20 eV below HSE06's conduction-band bottom.", "At a charge of +1, it has 1 O at 1.06 Å. At a charge of −1, it has 1 W at 1.75 Å.", "At a charge of 0, DD-RSH-CAM leaves a force of 0.9 eV/Å, net of any in the perfect cell, on an atom of a localised state that misses being stable by 0.04 eV, so that state might gain up to some tenths of an eV by relaxing.", "The remaining notes are on the crystal's structure and ground state.", "The crystal's relaxation began in space group C2/c with 12 atoms in the primitive cell, and ended within 0.03 Å of the higher symmetry of space group I4_1/a."]}, "run_times": {"this_property": ["Our DFT code, r²SCAN DFPT permittivity and Born charges with their ground state (12 atoms, 45 k-points, further k-points of its own for the field's response): 12 s on 16 vCPUs (AMD EPYC).", "Our DFT code, RPA@r²SCAN dielectric matrix at one q-point with its ground state (12 atoms, 4 k-points, 843 empty bands, 150 eV screening cutoff): 15 s on 16 vCPUs (AMD EPYC).", "Our DFT code, DD-RSH-CAM single point (12 atoms, 32 k-points): 37 s on 16 vCPUs (AMD EPYC).", "Our DFT code, DD-RSH-CAM's screened stand-in single point with band energies (12 atoms, 32 k-points, bands at 6 k-points): 1.7 min on 16 vCPUs (AMD EPYC).", "Our DFT code, r²SCAN single point, 2 runs (12 atoms): 8 s (45 k-points) and 17 s (180 k-points) on 4 vCPUs (AMD EPYC).", "Our DFT code, HSE06 single point with band energies (12 atoms, 32 k-points, bands at 6 k-points): 72 s on 16 vCPUs (AMD EPYC).", "Our DFT code, r²SCAN single point with band energies (12 atoms, 112 k-points, bands at 4 k-points): 10 s on 4 vCPUs (AMD EPYC).", "Our DFT code, r²SCAN DFPT Γ-point phonons, permittivity and Born charges with their ground state (12 atoms, 45 k-points, further k-points of its own for the field's response): 12 s on 16 vCPUs (AMD EPYC).", "pydefect, finite-size charge corrections, 14 runs: 2 to 3 s each on 4 vCPUs (AMD EPYC), summing to 30 s.", "Its runs, timed or not, include those on the perfect crystal, and the semilocal search for the defect's structures."]}}